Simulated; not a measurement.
{"formula": "V2Ni", "space_group": "Fmmm", "property": "plasma frequency and Fermi velocity", "method": {"name": "r²SCAN", "program": "The DFT code and BoltzTraP2 26.3.1", "known_error": "In our tests on 28 metals, its plasma frequencies missed the measured ones by 13% in the median and were mostly too high, most of all in the magnets Fe and FeSn, at 1.7 and 2.6 times the measured."}, "notes": ["BoltzTraP2 interpolated the bands from 980 irreducible k-points. The sums over the Fermi surface are at 300 K, without spin–orbit coupling. The plasma frequency is Drude's, unscreened. All electrons are taken to have one mean free path λ, which isn't calculated. Correlations that make electrons heavier are left out."], "values": {"plasma_frequency_eV": 5.38, "rms_fermi_velocity_1e5_m_per_s": 3.84, "resistivity_times_mean_free_path_1e-16_ohm_m2": 6.82, "lowest_plasma_frequency_eV": 4.58, "highest_plasma_frequency_eV": 6.69, "resistivity_times_mean_free_path_along_best_axis_1e-16_ohm_m2": 4.25, "resistivity_times_mean_free_path_along_worst_axis_1e-16_ohm_m2": 10.1}, "structure": {"cell": {"a": 3.236, "b": 3.838, "c": 11.72}, "sites": [["V", "8i", 0, 0, 0.3386], ["Ni", "4a", 0, 0, 0]], "relaxed_in": "r²SCAN", "starting_structure": "a calculated one from the Alexandria database"}, "ground_state": {"method": "r²SCAN", "program": "dft", "energy_above_hull_meV_per_atom": 46, "magnetic_order": "none"}, "notes_on_the_results": {"notes": ["The plasma frequency is 6.69 eV along a, 4.60 along c and 4.58 along b, with a root mean square of 5.38. On their own k-mesh, these sums have 0.91 states per eV and atom at the Fermi level.", "The resistivity times λ is 4.25 × 10⁻¹⁶ Ω m² along a, 9.44 along b and 10.1 along c, with a harmonic mean of 6.82."]}, "run_times": {"this_property": ["r²SCAN single point with band energies, 3 runs (3 atoms, 1,152 k-points): from 9 s (bands at 320 k-points) to 17 s (bands at 980 k-points) on 4 vCPUs (Intel Xeon), summing to 40 s.", "BoltzTraP2, band interpolation and Boltzmann transport, 2 runs (3 atoms, 6 bands): 10 s (322 irreducible k-points) and 12 s (980 irreducible k-points) on 4 vCPUs (AMD EPYC).", "Together these used 4.1 vCPU-minutes."]}}